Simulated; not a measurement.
{"formula": "Rb2CeF6", "space_group": "Immm", "property": "relaxed structure and formation energy", "method": {"name": "r²SCAN", "program": "dft", "known_error": "On oxides and halides in our tests, it missed measured formation enthalpies by 0.07 eV per atom and volumes by 1% on average."}, "notes": ["A learned potential took the relaxation's first steps, and DFT finished it. No distortion of lower symmetry was looked for, except any that an order of spins or orbitals brings, so the crystal may be unstable against one.", "The hull is built from a list of measured and predicted phases of these elements, in the same method. Most of those were relaxed by a learned potential and then loosely by DFT, which in a few left the potential's cell as it was.", "A label such as F1 counts that element's sites, in the structure's order.", "The formation energy is relative to bcc Rb, fcc Ce and F₂ molecules.", "The gap of a halide in r²SCAN is typically 25 to 35% too narrow, by our tests."], "values": {"formation_energy_eV_per_atom": -3.627, "energy_above_hull_meV_per_atom": 12, "cohesive_energy_eV_per_atom": 4.82, "band_gap_eV": 2.9, "gap_is_direct": true, "least_direct_gap_eV": 2.9, "density_g_per_cm3": 4.2, "volume_Å3_per_atom": 18.66, "magnetic_order": "none", "dimensions_of_bonding": 3, "is_polar": false, "nearest_neighbours_Å": {"Ce–F": 2.2, "Rb–F": 2.8}, "neighbours": {"Rb": "8 F (4 at 2.80, 2 at 2.86 and 2 at 2.90 Å) [distorted RbF₈ cube]", "Ce": "8 F (4 at 2.20 and 4 at 2.39 Å) [CeF₈ cube]", "F1": "2 Ce at 2.39 Å (118° apart) and 2 Rb at 2.90 Å", "F2": "1 Ce at 2.20 Å and 3 Rb (2 at 2.80 and 1 at 2.86 Å)"}, "lowest_mixture_of_other_formulas": [{"formula": "Rb3CeF7", "space_group": "Cm", "share_of_atoms": 0.611, "formation_energy_eV_per_atom": -3.498, "structure_is_by_analogy": true}, {"formula": "RbCeF5", "space_group": "C2/c", "share_of_atoms": 0.389, "formation_energy_eV_per_atom": -3.786, "structure_is_by_analogy": true}], "energy_above_that_mixture_meV_per_atom": -17}, "structure": {"cell": {"a": 4.103, "b": 6.433, "c": 12.722}, "sites": [["Rb", "4i", 0, 0, 0.3341], ["Ce", "2a", 0, 0, 0], ["F", "4h", 0, 0.3084, 0.5], ["F", "8l", 0, 0.2101, 0.136]], "relaxed_in": "r²SCAN", "before_relaxation": {"source": "a calculated one, made by putting other elements into a structure from the Materials Project or the Crystallography Open Database and relaxing it with the learned potential PET-OMat", "space_group": "Immm", "cell": {"a": 4.162, "b": 6.492, "c": 12.974}, "sites": [["Rb", "4i", 0, 0, 0.334], ["Ce", "2a", 0, 0, 0], ["F", "4h", 0, 0.3093, 0.5], ["F", "8l", 0, 0.21, 0.1342]]}}, "notes_on_the_results": {"notes": ["Through its 8 F, Ce shares edges with 2 Ce. That count leaves out Rb.", "The crystal lies 12 meV per atom above another structure of this formula, one built by analogy with a form of Rb₂TbF₆, in space group C2/c. That structure has a formation energy of −3.639 eV per atom and 17.5 Å³ per atom, and is listed with 18 atoms in its primitive cell. On its own mesh of k-points, that structure's gap is 3.0 eV in r²SCAN.", "No moments survive from a start with parallel spins.", "The band gap is direct, at the zone-boundary point k = (0.5, 0, 0.5). Here k is in the reciprocal axes of the conventional cell."]}, "run_times": {"relaxation_and_ground_state": ["The learned potential PET-MAD, first guess at the structure, which DFT may not use (9 atoms): 16 s on 4 vCPUs (Intel Xeon).", "r²SCAN single point, 2 runs (9 atoms): 10 s (243 k-points) and 11 s (72 k-points, spin-polarised) on 4 vCPUs.", "r²SCAN relaxation (9 atoms, 72 k-points, 7 steps): 10 s on 16 vCPUs (AMD EPYC).", "r²SCAN single point with band energies, 2 runs (9 atoms, 72 k-points): 9 s (bands at 81 k-points) and 15 s (bands at 17 k-points) on 4 vCPUs (Intel Xeon).", "Together these used 6.7 vCPU-minutes."]}}